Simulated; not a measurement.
{"formula": "Sr3GeO5", "space_group": "P4/ncc", "property": "point defect", "of": {"defect": "interstitial Ge"}, "method": {"name": "HSE06 supercell at one k-point, with the atoms held where r²SCAN left them after a search in PBEsol, and corrected for its size", "program": "VASP 6.6.1, with our DFT code for the band gap and the permittivities, and pydefect 0.10.1 for the correction"}, "notes": ["Charges from +4 to −2 were calculated, in a supercell of 72 atoms whose images lie 10.0 Å apart. There, at one mean-value k-point, away from Γ, VASP relaxed 26 defect structures with PBEsol, and then, with r²SCAN, the best at each charge that the defect held. A relaxation stops, often at its first step in the second functional, once it is predicted to gain under 4 meV more in the first or 8 meV in the second, and that gain is counted. One that runs out of steps may have up to 50 meV left. The size correction (after Kumagai and Oba) uses a static permittivity of 11.0 to 14.0 by axis.", "Each charge's spin was chosen at a k-point that splits degenerate levels, and in PBEsol unless another came close there, so a higher one may be the true one. Only its likeliest places were calculated, so a lower one may have been missed. Only the nearest neighbours are listed, so longer bonds may be left out.", "The remaining notes are on the crystal's structure and ground state.", "The gap in r²SCAN is typically 20 to 30% too narrow, by our tests."], "caution": "Some of these results are doubtful; see the notes after them.", "values": {"host_band_gap_eV": 4.62, "stable_charges": [4, 2, 0, -1, -2], "transition_levels": [{"charges": "+4/+2", "above_valence_band_eV": 1.49, "below_conduction_band_eV": 3.13}, {"charges": "+2/0", "above_valence_band_eV": 2.81, "below_conduction_band_eV": 1.81}, {"charges": "0/-1", "above_valence_band_eV": 3.98, "below_conduction_band_eV": 0.64}, {"charges": "-1/-2", "above_valence_band_eV": 3.99, "below_conduction_band_eV": 0.63}]}, "structure": {"origin_choice": 2, "cell": {"a": 7.074, "c": 11.116}, "sites": [["Sr", "4c", 0.25, 0.25, 0.0114], ["Sr", "8f", 0.0558, 0.9442, 0.25], ["Ge", "4b", 0.75, 0.25, 0], ["O", "4c", 0.25, 0.25, 0.2921], ["O", "16g", 0.0755, 0.663, 0.4023]], "relaxed_in": "r²SCAN", "starting_structure": "a calculated one from the Alexandria database"}, "ground_state": {"method": "r²SCAN", "program": "our DFT code", "energy_above_hull_meV_per_atom": 6, "magnetic_order": "none"}, "notes_on_the_results": {"notes": ["VASP then ran HSE06 on seven of the defect's structures and on the perfect cell, with the atoms held. Those are the states that were stable in r²SCAN or might become so, and the hybrid hasn't tested any other charge. The valence-band top is the perfect cell's highest level, moved by r²SCAN's step from its k-point to the true top, and the gap of 4.6 eV is HSE06's by our DFT code.", "As the Fermi level rises through the gap, the defect's charge goes from +4 to +2, then 0, then −1, then −2. (+4/+2) lies 1.49 eV above the valence-band top and 3.13 eV below the conduction-band bottom. It takes more than one electron at once (negative U), and there the charge +3 lies 0.68 eV higher. (+2/0) lies 2.81 eV above the valence-band top and 1.81 eV below the conduction-band bottom. It takes more than one electron at once (negative U), and there the charge +1 lies 0.12 eV higher. (0/−1) lies 3.98 eV above the valence-band top and 0.64 eV below the conduction-band bottom. (−1/−2) lies 3.99 eV above the valence-band top and 0.63 eV below the conduction-band bottom.", "Counting from the valence-band top, the study from r²SCAN's energies, in the same gap, has (+4/+2) at 1.37 eV; (+2/0) at 2.76 eV; (0/−1) at 3.93 eV; (−1/−2) at 3.94 eV.", "At a charge of +2, it has 3 O at 1.81 to 1.98 Å, and one Sr atom has moved 1.4 Å away from it. At a charge of 0, it has 2 O at 1.86 to 1.89 Å, and 2 Sr atoms have moved 0.8 to 0.9 Å away from it. At a charge of +4, it has 5 O at 1.75 to 1.97 Å, and 2 O atoms have moved 0.8 to 1.1 Å towards it. At a charge of −1, with one unpaired electron and 32% of the atoms' spin on one Ge, it has 2 O at 1.86 to 1.88 Å, and 2 Sr atoms have moved 0.8 to 0.9 Å away from it. At a charge of −2, it has 1 O at 1.87 Å, and one O atom has moved 1.4 Å off its site.", "The charge −1 is stable by only 0.01 eV, which is within this method's error, so it may not be stable at all. HSE06 often makes so wide a gap too narrow, by a few tenths of an eV or, in the widest, by over 2 eV, so levels may lie further from one edge or both than is given, and one just inside the true gap may be missed."], "on_the_method": {"known_error": "This sort of defect wasn't checked systematically, but donors' levels deeper than 0.1 eV were 0.3 eV from measured ones on average, and anion vacancies' 0.5 eV."}}, "run_times": {"this_property": ["Our DFT code, r²SCAN single point (36 atoms, 16 k-points): 12 s on 4 vCPUs (Intel Xeon).", "Our DFT code, HSE06 single point with band energies (36 atoms, 18 k-points, bands at 1 k-point): 2.5 min on 16 vCPUs (Intel Xeon).", "Our DFT code, r²SCAN single point with band energies (36 atoms, 32 k-points, bands at 4 k-points): 21 s on 4 vCPUs (Intel Xeon).", "Our DFT code, r²SCAN DFPT Γ-point phonons, permittivity and Born charges with their ground state (36 atoms, 16 k-points, further k-points of its own for the field's response): 1.8 min on 16 vCPUs (AMD EPYC).", "pydefect, finite-size charge corrections, 33 runs: 2 to 3 s each on 4 vCPUs, summing to 85 s.", "Its runs, timed or not, include those on the perfect crystal, and the semilocal search for the defect's structures."]}}